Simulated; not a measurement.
{"formula": "Ba2SnAs2", "space_group": "P4/mbm", "property": "Mössbauer parameters", "of": {"nucleus": "119Sn"}, "method": {"name": "r²SCAN+rVV10", "program": "dft", "known_error": "In our tests its isomer shifts missed 27 measured ones by 0.12 mm/s on average, and its splittings were typically a quarter off, and too large for tin(II)."}, "notes": ["The parameters are for atoms at rest. Velocities are for the γ ray of 23.87 keV. The splitting has the sign of eQVzz, for the excited level's tabulated quadrupole moment Q of −132 mb (Stone, IAEA, INDC(NDS)-0833, 2021).", "The isomer shift is against CaSnO₃ or SnO₂, from the density at the nucleus by a straight line that is fitted to the measured shifts of 27 sites. How well it ranks similar crystals hasn't been tested.", "Spin–orbit coupling is left out, which can move the gradients at and beside Sn. In our tests it moved some heavy elements' by next to nothing, and Bi's in Bi₂Se₃ by over half."], "values": {"sites": {"Sn": {"isomer_shift_mm_per_s": 2.72, "quadrupole_splitting_mm_per_s": 3.13, "Vzz_1e21_V_per_m2": -37.8, "asymmetry": 0, "Vzz_axis": "along c"}}}, "structure": {"cell": {"a": 7.931, "c": 4.863}, "sites": [["Ba", "4g", 0.1822, 0.6822, 0], ["Sn", "2b", 0, 0, 0.5], ["As", "4h", 0.3876, 0.8876, 0.5]], "relaxed_in": "r²SCAN+rVV10", "starting_structure": "a calculated one from the Alexandria database"}, "ground_state": {"method": "r²SCAN+rVV10", "program": "dft", "energy_above_hull_meV_per_atom": 112, "magnetic_order": "none"}, "notes_on_the_results": {"notes": ["By Löwdin's projections, Sn's valence shell holds 1.59 s and 2.41 p electrons, of which the p orbital along the axis of Vzz holds 1.12 electrons, and the two across it 0.65 each on average. These counts move charge from anions to cations, so they compare only between sites with like neighbours, and to about 0.03 electron. In our tests such counts followed large changes of a gradient, but not always those of about 10%. In a few test crystals an s electron was worth about +3.6 mm/s of shift, and a p electron −0.4.", "The remaining notes are on the crystal's structure and ground state.", "Another structure of this formula, one built by analogy with a form of Ba₂GeAs₂, in space group P2_1/c, lies 100 meV per atom below the crystal."]}, "run_times": {"this_property": ["r²SCAN+rVV10 single point with electric field gradients, 2 runs (10 atoms): 26 s (576 k-points) and 33 s (1,296 k-points) on 16 vCPUs (Intel Xeon).", "r²SCAN+rVV10 single point (10 atoms, 300 k-points): 79 s on 4 vCPUs (Intel Xeon).", "Together these used 21 vCPU-minutes."]}}